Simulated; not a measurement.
{"subject": "Diffusion of one Rh adatom at an A step (with a square microfacet), with Cu in every second site of its edge, of Rh(111)", "series": ["Rh adatoms at an A step (with a square microfacet) of Rh(111), with a solute in its edge, in which the solute changes"], "substrate": "The cell has Cu₂Rh₇₈ and one adatom, in 10.69 × 11.02 Å at 90°, and is 24.1 Å high. It was cut from the fcc crystal (a = 3.780 Å in PBEsol), with close-packed rows along x, and its lowest 40 atoms are held. The slab is the vicinal (3 2 2) face, whose straight steps have no kinks and lie only four or five rows apart. The added element's arrangement is a chosen model, and wasn't compared with others, such as mixed, clustered or misfitted ones. The clean slab was relaxed in each semilocal method, also from one random shake, which found nothing lower by over 0.02 eV. No other reconstruction was tried, whatever the real face does.", "method": {"PBEsol": "Plane-wave PAW in the DFT code, with a cutoff of 420 eV (the middle of a smooth one), 3 × 3 k-points centred on Γ, Gaussian smearing of 0.15 eV extrapolated to zero, and a dipole correction. Spin is collinear, with a free moment. Each site and saddle is converged to 0.03 eV/Å on DFT's own forces, and each saddle's DFT curvature along its path is negative or nearly zero, unless a doubt says otherwise. Forces had an SCF tolerance of 1e-6 eV an atom, which is looser than the default. Each energy had the default, and the program's search for lower electronic states. In a magnetic slab that search keeps the order of the slab's moments.", "r²SCAN+rVV10": "Converged in the same way at its own lattice constant (+0.2%), with a cutoff of 450 eV. Its points began at PBEsol's, and it had no search of its own for other sites or paths.", "RPBE": "Converged in the same way at its own lattice constant (+1.9%), with a cutoff of 420 eV. Its points began at PBEsol's, and it had no search of its own for other sites or paths.", "search": "The learned potential PET-MAD-S v1.6.0, corrected to this case's 44 PBEsol points, proposed the structures. From 26 unlike places it found 9 sites and traced 7 paths between sites, and 6 exchanges with one surface atom, of which DFT followed the lowest if it came within about 0.6 eV of the hops. Every energy here is DFT's, but which sites a saddle joins, and the stability of each point in other directions, rest on that corrected potential.", "left_out": "The energies have no zero-point or thermal part, and no spin–orbit coupling. The cell is neutral, and the surface has no defects but those named."}, "known_errors": ["Against 5 measured barriers along steps, r²SCAN+rVV10's median error is 35% (0.27 eV), and against 10 measured Ehrlich–Schwoebel barriers it is 0.15 eV (120% of their mean size), with 0.68 eV the worst. PBEsol's are 39% and 136%, and RPBE's 30% and 98%. Always guessing the median measured value would err by 18% and 0.05 eV (44%), so both miss our marks. It was noticed afterwards that one measured descent probably counts from a trap at the step's brink. Counted so, r²SCAN+rVV10's median error falls to 0.10 eV (85%), which still misses. Real steps have kinks, at which descent can be easier. On flat faces, mostly of metals, r²SCAN+rVV10's barriers have a median error of 26% against 87 measurements, which misses our mark of 20%.", "Against 26 measured adsorption energies of metal atoms, nearly all on metals, r²SCAN+rVV10's median error is 26% (0.53 eV; always guessing the measured median gives 15%), and it binds too strongly in 21. That misses our mark of 10%.", "A harder search from other starts, begun on another potential, was made for 7 random cases of this sort (1 slower one had not ended, and may do worse). It changed none of 27 barriers by over 0.03 eV, and 1 more had a value in only one of the searches. Rearranged structures are only met by chance, and it met one over 0.1 eV below the usual search's lowest in none of those cases.", "In 4 random cases at steps, one more layer with a finer k-mesh and more vacuum changed barriers by a mean of 0.02 eV (4% of their mean size) and at most 0.05 eV, and adsorption energies by a mean of 0.01 eV (1% or less of their mean size) and at most 0.01 eV. It changed one case's Ehrlich–Schwoebel barriers by more, from +0.09 to -0.06 eV by a hop, and from -0.07 to -0.16 by exchange. Wider terraces weren't tried. "], "meanings": "An adsorption energy is from the clean slab and the free atom, and is negative where the atom binds. The terrace's hop runs along the step, between the first and second rows behind the edge's own. A barrier for descending counts from the lowest site at the brink, or from the terrace's if the brink has none. An Ehrlich–Schwoebel barrier is the descent's saddle less that of the terrace's hop. In an exchange the adatom takes the place of an atom of the edge, and pushes it out to the step's foot. Exchange on the terrace and along the foot isn't covered, though on some (100) faces it is the terrace's easier move.", "doubts": ["Some of these results are doubtful; see the notes after them."], "energies_eV": {"barrier for hopping on the terrace": {"PBEsol": 0.191, "RPBE": 0.168}, "barrier for hopping along the step's foot": {"PBEsol": 0.892, "r²SCAN+rVV10": 0.784, "RPBE": 0.757}, "barrier for descending by a hop": {"PBEsol": 1.021, "r²SCAN+rVV10": 0.82, "RPBE": 0.851}, "Ehrlich–Schwoebel barrier, by a hop": {"PBEsol": 0.878, "r²SCAN+rVV10": 0.773, "RPBE": 0.716}, "barrier for descending by exchange": {"PBEsol": 0.371, "r²SCAN+rVV10": 0.254, "RPBE": 0.376}, "Ehrlich–Schwoebel barrier, by exchange": {"PBEsol": 0.228, "r²SCAN+rVV10": 0.206, "RPBE": 0.241}, "energy at the step's foot, from the terrace": {"PBEsol": -1.157, "r²SCAN+rVV10": -1.056, "RPBE": -0.917}, "adsorption energy at the step's foot": {"PBEsol": -6.132, "r²SCAN+rVV10": -5.299, "RPBE": -4.582}}, "agreement_between_methods": ["The barrier for hopping along the step's foot spans 0.135 eV among these 3 methods, or 17% of their mean size.", "The adsorption energy at the step's foot spans 1.550 eV among these 3 methods, or 29% of their mean size.", "Of descent by a hop and descent by exchange, descent by exchange is lower in PBEsol, r²SCAN+rVV10 and RPBE.", "They agree on the sign of each energy that more than one of them gives."], "rates_per_second": {"about": "At 25, 100, 250 and 400 °C, for crossing one copy of that saddle from the site that its barrier counts from, by transition-state theory with no tunnelling or recrossing. Every method takes PBEsol's prefactors, which treat the adatom alone, on a held slab, as a quantum harmonic oscillator. The prefactors haven't been checked against measurements, and an error of 0.1 eV in a barrier changes a rate 49-fold at 25 °C and 5.6-fold at 400 °C.", "hopping on the terrace": {"prefactor": "2.5e12, 2.5e12, 2.5e12, 2.5e12 (from vibrations of 2.9, 3.0 and 5.8 THz at the site, and 3.4 and 5.9 THz across the saddle)", "note": "The barrier is under 3 kT from 400 °C in RPBE. The motion is then no longer by separate hops, and the rate is only a scale.", "PBEsol": "1.5e9, 6.5e9, 3.6e10, 9.2e10", "r²SCAN+rVV10": "3.6e8, 2.1e9, 1.6e10, 5.0e10", "RPBE": "3.6e9, 1.3e10, 6.0e10, 1.4e11", "fastest_over_slowest": "9.9, 6.3, 3.7, 2.8"}, "hopping along the step's foot": {"prefactor": "5.2e12, 5.1e12, 5.1e12, 5.1e12 (from vibrations of 3.3, 3.9 and 5.5 THz at the site, and 2.5 and 5.6 THz across the saddle)", "PBEsol": "4.3e-3, 4.6e0, 1.3e4, 1.1e6", "r²SCAN+rVV10": "2.9e-1, 1.3e2, 1.4e5, 6.9e6", "RPBE": "8.3e-1, 3.1e2, 2.6e5, 1.1e7", "fastest_over_slowest": "1.9e2, 67, 20, 10"}, "descending by a hop": {"prefactor": "1.8e12, 1.8e12, 1.8e12, 1.8e12 (from vibrations of 2.4, 2.6 and 6.2 THz at the site, and 3.8 and 5.7 THz across the saddle)", "PBEsol": "9.9e-6, 2.9e-2, 2.6e2, 4.1e4", "r²SCAN+rVV10": "2.5e-2, 1.5e1, 2.3e4, 1.3e6", "RPBE": "7.4e-3, 5.8e0, 1.1e4, 7.6e5", "fastest_over_slowest": "2.5e3, 5.2e2, 86, 32"}, "descending by exchange": {"prefactor": "2.5e12, 2.5e12, 2.5e12, 2.5e12 (assumed to be that for hopping on the terrace, so these rates may be tenfold off or more)", "PBEsol": "1.3e6, 2.4e7, 6.6e8, 4.1e9", "r²SCAN+rVV10": "1.3e8, 9.2e8, 8.9e9, 3.1e10", "RPBE": "1.1e6, 2.1e7, 5.9e8, 3.8e9", "fastest_over_slowest": "1.2e2, 44, 15, 8.2"}}, "sites_and_saddles_in_PBEsol": {"terrace site": {"nearest_neighbours_A": "1 Rh at 2.42, 2 Rh at 2.44", "distance_beyond_the_edge's_row_A": -3.04, "height_over_the_edge's_row_A": 1.89, "most_displaced_atom_of_the_slab": "Rh, by 0.12 Å", "adatom's_Bader_charge_e": 0.0, "adatom's_Hirshfeld_moment_muB": 0.0, "change_in_the_work_function_eV": -0.35, "atoms_around_the_adatom_A": "Rh 0.00 0.00 0.00; Rh 0.00 1.22 -2.09; Rh -1.41 -1.19 -1.59; Rh 1.41 -1.19 -1.59; Rh -2.67 1.11 -2.08; Rh 2.68 1.11 -2.08; Cu 0.00 -3.34 -1.28; Rh 0.00 -0.83 -3.90"}, "saddle on the terrace": {"energy_over_the_terrace_site_eV": 0.191, "nearest_neighbours_A": "2 Rh at 2.39", "distance_beyond_the_edge's_row_A": -3.38, "height_over_the_edge's_row_A": 1.96, "most_displaced_atom_of_the_slab": "Rh, by 0.13 Å", "adatom's_Bader_charge_e": 0.0, "adatom's_Hirshfeld_moment_muB": 0.0, "change_in_the_work_function_eV": -0.33, "adatom's_rough_share_of_the_motion_along_the_path": 0.96, "atoms_around_the_adatom_A": "Rh 0.00 0.00 0.00; Rh 0.75 0.85 -2.11; Rh -0.69 -1.57 -1.67; Rh -1.91 0.74 -2.01; Rh 2.00 -1.44 -1.61; Rh 0.72 -3.71 -1.25; Rh -3.32 -1.49 -1.65; Rh -0.61 3.05 -2.54; Rh 3.41 0.75 -2.08; Rh 0.73 -1.18 -3.92"}, "site at the brink": {"energy_over_the_terrace_site_eV": 0.048, "nearest_neighbours_A": "3 Rh at 2.46", "distance_beyond_the_edge's_row_A": -1.49, "height_over_the_edge's_row_A": 1.99, "most_displaced_atom_of_the_slab": "Rh, by 0.06 Å", "adatom's_Bader_charge_e": -0.02, "adatom's_Hirshfeld_moment_muB": 0.0, "change_in_the_work_function_eV": -0.31, "atoms_around_the_adatom_A": "Rh 0.00 0.00 0.00; Rh -1.36 0.39 -2.01; Rh 1.36 0.39 -2.01; Rh 0.00 -1.84 -1.63; Rh 0.00 2.62 -2.48; Cu -2.67 -1.83 -1.67; Cu 2.67 -1.83 -1.67"}, "saddle of the descent by a hop": {"energy_over_the_terrace_site_eV": 1.069, "nearest_neighbours_A": "1 Rh at 2.27, 1 Cu at 2.35", "distance_beyond_the_edge's_row_A": 0.9, "height_over_the_edge's_row_A": 1.52, "most_displaced_atom_of_the_slab": "Cu, by 0.17 Å", "adatom's_Bader_charge_e": -0.01, "adatom's_Hirshfeld_moment_muB": 0.65, "cell's_moment_muB": 1.04, "change_in_the_work_function_eV": -0.27, "adatom's_rough_share_of_the_motion_along_the_path": 0.95, "atoms_around_the_adatom_A": "Rh 0.00 0.00 0.00; Rh -1.45 0.58 -1.65; Cu 1.51 0.61 -1.70; Rh 0.00 2.76 -2.04; Rh 1.34 -1.45 -3.33; Rh -1.34 -1.45 -3.34; Rh -0.01 0.80 -3.84"}, "saddle of the descent by exchange": {"energy_over_the_terrace_site_eV": 0.419, "nearest_neighbours_A": "1 Cu at 2.35, 1 Rh at 2.42, 1 Rh at 2.55, 1 Rh at 2.64", "distance_beyond_the_edge's_row_A": -0.65, "height_over_the_edge's_row_A": 1.35, "most_displaced_atom_of_the_slab": "Cu, by 1.22 Å, with its neighbours 2 Rh at 2.35, 1 Rh at 2.43, 1 Rh at 2.70 Å", "adatom's_Bader_charge_e": -0.09, "adatom's_Hirshfeld_moment_muB": 0.0, "change_in_the_work_function_eV": -0.12, "adatom's_rough_share_of_the_motion_along_the_path": 0.34, "atoms_around_the_adatom_A": "Rh 0.00 0.00 0.00; Cu -0.90 -1.90 -1.04; Rh 1.09 1.42 -1.63; Rh -1.58 1.29 -1.53; Rh 2.22 -0.85 -1.13; Rh -3.09 -0.84 -1.14; Rh 1.05 -0.67 -3.37; Rh -1.60 -0.67 -3.34; Rh -0.28 3.59 -2.04; Rh -0.28 1.62 -3.86"}, "site at the step's foot": {"energy_over_the_terrace_site_eV": -1.157, "nearest_neighbours_A": "2 Rh at 2.50, 1 Rh at 2.52, 1 Cu at 2.59, 1 Rh at 2.66", "distance_beyond_the_edge's_row_A": 2.21, "height_over_the_edge's_row_A": -0.04, "most_displaced_atom_of_the_slab": "Cu, by 0.07 Å", "adatom's_Bader_charge_e": -0.04, "adatom's_Hirshfeld_moment_muB": 0.0, "change_in_the_work_function_eV": -0.1, "atoms_around_the_adatom_A": "Rh 0.00 0.00 0.00; Rh 1.37 0.15 -2.08; Rh -1.36 0.14 -2.09; Rh -1.29 2.13 -0.39; Cu 1.36 2.17 -0.37; Rh 0.00 -2.10 -1.63; Rh 0.00 2.42 -2.60; Rh -2.67 -2.12 -1.69; Rh 2.69 -2.12 -1.68"}, "saddle along the step's foot": {"energy_over_the_terrace_site_eV": -0.266, "nearest_neighbours_A": "1 Rh at 2.38, 1 Rh at 2.55, 1 Rh at 2.64, 1 Cu at 2.72", "distance_beyond_the_edge's_row_A": 2.81, "height_over_the_edge's_row_A": -0.15, "most_displaced_atom_of_the_slab": "Rh, by 0.15 Å", "adatom's_Bader_charge_e": -0.02, "adatom's_Hirshfeld_moment_muB": 0.0, "change_in_the_work_function_eV": -0.13, "adatom's_rough_share_of_the_motion_along_the_path": 0.95, "atoms_around_the_adatom_A": "Rh 0.00 0.00 0.00; Rh -0.13 0.81 -2.23; Rh 1.23 -1.51 -1.64; Rh -1.46 -1.49 -1.63; Cu -0.12 2.68 -0.39; Rh 2.54 0.76 -2.06; Rh -2.80 0.76 -2.07; Rh 2.54 2.77 -0.39; Rh -2.80 2.77 -0.40; Rh -0.12 -3.80 -1.23; Rh -0.13 -1.18 -3.98; Rh 1.22 3.03 -2.60"}}, "clean_surface": {"work_function_eV": {"PBEsol": 5.05, "r²SCAN+rVV10": 4.98, "RPBE": 4.74}, "largest_Hirshfeld_moment_of_an_atom_muB": {"PBEsol": 0.0, "r²SCAN+rVV10": 0.84, "RPBE": 0.0}}, "free_atom": {"moment_muB": {"PBEsol": 3.0, "r²SCAN+rVV10": 3.0, "RPBE": 3.0}}, "notes_on_the_results": {"doubts": ["For the site at the brink, the program warned in r²SCAN+rVV10 that it couldn't confirm the electronic state as the lowest.", "The clean slab is magnetic in r²SCAN+rVV10 (up to 0.84 μB on an atom), but not in PBEsol and RPBE. That magnetism may be an error of the functional, which its values then carry."]}, "run_times": ["r²SCAN+rVV10 relaxation of a bulk metal in the DFT code (1 atoms): 9 s on 8 vCPUs (AMD EPYC).", "r²SCAN+rVV10 relaxation of a clean slab (80 atoms): 3,642 s on 16 vCPUs (AMD EPYC).", "PBEsol relaxation of a bulk metal in the DFT code (1 atoms): 8 s on 8 vCPUs (AMD EPYC).", "PBEsol relaxation of a clean slab, 2 runs (80 atoms): 248 to 488 s each on 16 vCPUs (AMD EPYC, Intel Xeon).", "search for sites and paths on the learned potential PET-MAD-S v1.6.0 (81 atoms): 1,081 s on 8 vCPUs (AMD EPYC).", "PBEsol single points that steer the search in the DFT code, 10 runs (81 atoms): 90 to 239 s each on 16 vCPUs (AMD EPYC, Intel Xeon).", "search for sites and paths on the learned potential PET-MAD-S v1.6.0, corrected to the DFT points so far, 3 runs (81 atoms): 252 to 888 s each on 8 vCPUs (AMD EPYC).", "PBEsol points that settle a minimum, and its search for lower states, in the DFT code, 4 runs (81 atoms): 344 to 786 s each on 16 vCPUs (AMD EPYC, Intel Xeon).", "PBEsol points that settle a saddle, and its search for lower states, in the DFT code, 6 runs (81 atoms): 846 to 1,223 s each on 16 vCPUs (AMD EPYC, Intel Xeon).", "PBEsol single point of a clean slab, with the search for lower states, in the DFT code (80 atoms): 649 s on 16 vCPUs (Intel Xeon).", "PBEsol states of a free atom in the DFT code (1 atoms): 15 s on 8 vCPUs (AMD EPYC).", "PBEsol single points for the adatom's vibrations in the DFT code, 6 runs (81 atoms): 154 to 591 s each on 16 vCPUs (AMD EPYC, Intel Xeon).", "r²SCAN+rVV10 single point of a clean slab, with the search for lower states, in the DFT code (80 atoms): 618 s on 16 vCPUs (AMD EPYC).", "r²SCAN+rVV10 states of a free atom in the DFT code (1 atoms): 35 s on 8 vCPUs (AMD EPYC).", "r²SCAN+rVV10 points that settle a minimum, and its search for lower states, in the DFT code, 3 runs (81 atoms): 868 to 2,946 s each on 16 vCPUs (AMD EPYC, Intel Xeon).", "r²SCAN+rVV10 points that settle a saddle, and its search for lower states, in the DFT code, 5 runs (81 atoms): 911 to 1,694 s each on 16 vCPUs (AMD EPYC, Intel Xeon).", "RPBE relaxation of a bulk metal in the DFT code (1 atoms): 8 s on 8 vCPUs (AMD EPYC).", "RPBE relaxation of a clean slab, 2 runs (80 atoms): 132 to 433 s each on 16 vCPUs (AMD EPYC).", "RPBE single point of a clean slab, with the search for lower states, in the DFT code (80 atoms): 530 s on 16 vCPUs (Intel Xeon).", "RPBE states of a free atom in the DFT code (1 atoms): 13 s on 8 vCPUs (AMD EPYC).", "RPBE points that settle a minimum, and its search for lower states, in the DFT code, 3 runs (81 atoms): 519 to 697 s each on 16 vCPUs (AMD EPYC, Intel Xeon).", "RPBE points that settle a saddle, and its search for lower states, in the DFT code, 5 runs (81 atoms): 442 to 1,545 s each on 16 vCPUs (AMD EPYC, Intel Xeon)."]}